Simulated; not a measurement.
{"formula": "CaLa2C", "space_group": "P-3m1", "property": "magnetic ground state among collinear orders", "method": {"name": "r²SCAN", "program": "dft", "known_error": "On metals with no moment on V to Ni or in an f shell in our tests, it told rightly whether a magnet has a net moment or is an antiferromagnet in 4 of 7, gave moments to 7 of 18 that have no magnetic order, and made weak magnets' moments several times too large. Its competing phases and elements may have used any of our builds. Put on one zero, their energies agreed within 0.13 meV per atom in nine of ten, but about one magnetic run in fifty ended in another state."}, "notes": ["The moments are spins alone, and a site's is that within a sphere whose radius is about 0.4 of its atom's shortest bond.", "This is the lowest state found from 16 collinear starts."], "structure": {"cell": {"a": 3.797, "c": 10.193}, "sites": [["Ca", "1a", 0, 0, 0], ["La", "2d", "1/3", "2/3", 0.3586], ["C", "1b", 0, 0, 0.5]], "relaxed_in": "r²SCAN", "starting_structure": "a calculated one from the Alexandria database"}, "values": {"magnetic_order": "antiferromagnetic", "kind_of_order_is_decided_in_this_method": true, "net_moment_μB_per_formula_unit": 0.0, "site_moments_μB": {"La": [0.01, -0.01]}}, "ground_state": {"method": "r²SCAN", "program": "dft", "energy_above_hull_meV_per_atom": null}, "notes_on_the_results": {"notes": ["The spin density's absolute value adds up to 0.89 μB per formula unit, and the moments within atomic spheres, without their signs, to 0.03. Before it's relaxed, this state lies 13.5 meV per atom below the one without spin. Another pattern of the spins is too close in energy to rank, so the pattern is in doubt, and with it the bands near the Fermi level. DFT often gives a metal weak moments that the real one lacks, so this one's may not be real.", "The energy above the hull has no value, since the competing phases weren't searched for spins that no one atom holds, which could lower them too."]}}